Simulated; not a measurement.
{"formula": "CdZnTeSe", "space_group": "R3m", "property": "second-order optical susceptibility", "method": {"name": "r²SCAN perturbation theory to third order, for the electrons at low frequency with the ions held, on the structure from r²SCAN+rVV10", "program": "The DFT code, with our own scripts for the figures over directions", "known_error": "In our tests on CdTe, ZnGeP₂, GaAs and ZnO, whose gaps in r²SCAN are under 1.5 eV, the largest entries were 1.2, 1.2, 1.35 and 3.2 times those measured with infrared light (ZnO's by Zu et al., arXiv:2304.14532), and a smaller entry was far rougher."}, "notes": ["The response has local fields but no excitons, and keeps r²SCAN's own gap, which is about 1.2 eV on its k-mesh, though a mesh can miss the band edges.", "d is half of χ⁽²⁾, in Voigt's notation with x along a and z along c. Symmetry, and Kleinman's at low frequency, gives the entries that aren't listed, and all change sign in the inverted crystal.", "A powder's d is Kurtz and Perry's root mean square over orientations, which ignores phase matching. The largest d is a size, without its sign.", "The values leave out spin–orbit coupling.", "The remaining notes are on the crystal's structure and ground state.", "Without spin–orbit coupling, a narrow gap in r²SCAN+rVV10 of a compound of Sb, Te, Hg or Tl can be too wide as well as too narrow.", "With spin–orbit coupling a gap in r²SCAN+rVV10 is usually too narrow, so it needn't be nearer the real one than the gap without."], "values": {"powder_d_pm_per_V": 40.2, "largest_d_with_pump_and_harmonic_polarised_alike_pm_per_V": 57.7, "light_polarised_for_that_d": "at θ = 69° from z and φ = −30° from x", "d_pm_per_V": {"d33": -45.1, "d22": 39.5, "d31": 29.4}, "refractive_indices_for_light_polarised": {"across c": 2.667, "along c": 2.671}, "miller_ratio_pm_per_V": 0.175}, "structure": {"cell": {"a": 4.308, "c": 21.078}, "sites": [["Cd", "3a", 0, 0, 0], ["Zn", "3a", 0, 0, 0.4918], ["Te", "3a", 0, 0, 0.8666], ["Se", "3a", 0, 0, 0.3761]], "relaxed_in": "r²SCAN+rVV10", "starting_structure": "a calculated one from the Alexandria database"}, "ground_state": {"method": "r²SCAN+rVV10", "program": "dft", "energy_above_hull_meV_per_atom": 32, "magnetic_order": "none"}, "notes_on_the_results": {"notes": ["Miller's ratio is the powder's d over the cube of the mean linear susceptibility. The run bounds its own numerical error at 0.02 pm/V in an entry of d."]}, "run_times": {"this_property": ["r²SCAN DFPT Raman tensors and χ⁽²⁾ with their ground state (4 atoms, 6×6×6 k-mesh, 13×13×13 k-mesh for the density and further k-points of its own for the field's response): 4.3 min on 16 vCPUs (AMD EPYC)."]}}